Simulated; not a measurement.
{"formula": "LiAg2PdCl6", "space_group": "P1", "property": "effective masses", "method": {"name": "r²SCAN without spin–orbit coupling or phonons, as the bare bands' conductivity masses, averaged over each edge's carriers at 300 K", "program": "The DFT code and BoltzTraP2 26.3.1"}, "notes": ["A carrier's mass is the harmonic mean over directions.", "The distance to the next band is the least at one k-point, among the states within 0.1 eV of the edge.", "The moments are held in their order, which a real crystal may have lost at 300 K. Another order, even of nearly the same energy, can halve or double a heavy mass.", "The remaining notes are on the crystal's structure and ground state.", "r²SCAN can choose the wrong magnetic order, or give one to a crystal that really has none."], "caution": "Some of these results are doubtful; see the notes after them.", "structure": {"cell": {"a": 6.414, "b": 6.569, "c": 6.706, "alpha": 62.38, "beta": 66.74, "gamma": 75.24}, "sites": [["Li", "1a", 0, 0, 0], ["Ag", "1a", 0.3793, 0.01, 0.2561], ["Ag", "1a", 0.7108, 0.6744, 0.8062], ["Pd", "1a", 0.6606, 0.3403, 0.4734], ["Cl", "1a", 0.4044, 0.0288, 0.8577], ["Cl", "1a", 0.4188, 0.6274, 0.5898], ["Cl", "1a", 0.4363, 0.3751, 0.2548], ["Cl", "1a", 0.8826, 0.3219, 0.691], ["Cl", "1a", 0.9028, 0.0337, 0.3786], ["Cl", "1a", 0.9121, 0.637, 0.0929]], "relaxed_in": "r²SCAN", "starting_structure": "a calculated one from the Alexandria database"}, "values": {"electron_mass_mₑ": 3.2, "electron_masses_by_direction_mₑ": {"at 13° from [10−1]": 1.9, "at 16° from [1−11]": 3.4, "at 20° from b": 8.1}, "electron_density_of_states_mass_mₑ": 3.6, "effective_density_of_conduction_states_at_300_K_per_cm3": 1.7e+20, "distance_to_the_next_conduction_band_of_its_spin_eV": 0.11, "hole_mass_mₑ": 7.1, "hole_masses_by_direction_mₑ": {"at 16° from [01−1]": 4.3, "at 9° from [10−1]": 8.4, "at 2° from [111]": 14}, "hole_density_of_states_mass_mₑ": 6.9, "effective_density_of_valence_states_at_300_K_per_cm3": 4.5e+20, "distance_to_the_next_valence_band_of_its_spin_eV": 0.01}, "ground_state": {"method": "r²SCAN", "program": "dft", "energy_above_hull_meV_per_atom": 43, "magnetic_order": "antiferromagnetic"}, "notes_on_the_results": {"notes": ["The gap of these bands, 0.63 eV, is well under HSE06's, 1.60, so their edges may be other states than the real ones, or have other shapes.", "The magnetic cell is twice as large as the crystal's primitive cell. That folds the bands, so the next band can be the same one, brought from another wavevector.", "The remaining notes are on the crystal's structure and ground state.", "Without a U, the gap in r²SCAN of a compound with moments on an open d shell can be several times too narrow."], "on_the_method": {"known_error": "We have no test on magnets or on bands as narrow as its electrons' and holes', whose masses depend strongly on the functional, and whose real carriers often hop as small polarons."}}, "run_times": {"this_property": ["r²SCAN single point with band energies, 6 runs (20 atoms, 108 k-points, spin-polarised): from 31 s (bands at 64 k-points) to 3.3 min (bands at 296 k-points) on 16 vCPUs, summing to 10 min.", "BoltzTraP2, band interpolation and Boltzmann transport (20 atoms, 16 bands, 374 irreducible k-points): 8 s on 4 vCPUs (Intel Xeon).", "Together these used 2.7 vCPU-hours."]}}